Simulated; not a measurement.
{"formula": "TlCaI3", "space_group": "Cmcm", "property": "electric field gradients and quadrupole couplings", "method": {"name": "r²SCAN+rVV10", "program": "dft", "known_error": "In our tests on 74 crystals, 83 quadrupole couplings of various elements lay typically 10% from the measured ones, and within 25% four times in five, though small ones can be far off."}, "notes": ["The gradients are for atoms at rest. Vzz is the tensor's principal value of largest size. A coupling is the size of eQVzz/h, for the isotope's tabulated quadrupole moment Q (Stone, IAEA, INDC(NDS)-0833, 2021). A site's number counts its element's sites in the structure's order.", "Spin–orbit coupling is left out, which can move the gradients at and beside Tl and I. In our tests it moved some heavy elements' by next to nothing, and Bi's in Bi₂Se₃ by over half.", "We haven't compared a gradient at Tl with measurement, so the known error doesn't cover it.", "The remaining notes are on the crystal's structure and ground state.", "Without spin–orbit coupling, the gap in r²SCAN+rVV10 of a halide of Tl or Pb is typically about 10% too narrow.", "With spin–orbit coupling a gap in r²SCAN+rVV10 is usually too narrow, so it needn't be nearer the real one than the gap without."], "values": {"sites": {"Tl": {"Vzz_1e21_V_per_m2": 5.2, "asymmetry": 0.0}, "Ca": {"Vzz_1e21_V_per_m2": 0.3, "asymmetry": 0.17, "isotope": "43Ca", "quadrupole_coupling_size_MHz": 0.297, "highest_NQR_line_MHz": 0.063}, "I1": {"Vzz_1e21_V_per_m2": -9.31, "asymmetry": 0.39, "Vzz_axis": "along a", "isotope": "127I", "quadrupole_coupling_size_MHz": 155, "highest_NQR_line_MHz": 45.2}, "I2": {"Vzz_1e21_V_per_m2": -10.9, "asymmetry": 0.12, "Vzz_axis": "at 77° to its shortest bond (to Ca)", "isotope": "127I", "quadrupole_coupling_size_MHz": 181, "highest_NQR_line_MHz": 54.0}}}, "structure": {"cell": {"a": 4.523, "b": 14.877, "c": 11.571}, "sites": [["Tl", "4c", 0, 0.2541, 0.25], ["Ca", "4a", 0, 0, 0], ["I", "4c", 0, 0.9277, 0.25], ["I", "8f", 0, 0.3608, 0.5544]], "relaxed_in": "r²SCAN+rVV10", "starting_structure": "a calculated one from the Materials Project"}, "ground_state": {"method": "r²SCAN+rVV10", "program": "dft", "energy_above_hull_meV_per_atom": 0, "magnetic_order": "none"}, "notes_on_the_results": {"notes": ["By Löwdin's projections, I1's p orbital along the axis of Vzz holds 1.82 electrons, and the two across it 1.77 each on average; I2's p orbital along the axis of Vzz holds 1.84 electrons, and the two across it 1.77 each on average. These counts move charge from anions to cations, so they compare only between sites with like neighbours, and to about 0.03 electron. In our tests an imbalance of under 0.2 electron followed the gradient poorly."]}, "run_times": {"this_property": ["r²SCAN+rVV10 single point with electric field gradients (10 atoms, 120 k-points): 34 s on 4 vCPUs (Intel Xeon).", "r²SCAN+rVV10 single point (10 atoms, 120 k-points): 54 s on 4 vCPUs (Intel Xeon).", "Together these used 5.9 vCPU-minutes."]}}